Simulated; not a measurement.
{"formula": "C5H2Cl2N4", "space_group": "P2_12_12_1", "property": "band gap", "method": {"name": "HSE06, without phonons or spin–orbit coupling, but for the values that name the coupling", "program": "dft", "known_error": "In our tests on crystals of molecules or rare-gas atoms, HSE06's gap was 2 to 4.6 eV narrower than our G₀W₀'s and 3.8 narrower than one measured band gap, though 0.3 above one edge of absorption."}, "notes": ["Coordinates of k are in the reciprocal axes of the conventional cell."], "structure": {"cell": {"a": 5.491, "b": 9.544, "c": 13.006}, "sites": [["C", "4a", 0.0275, 0.0062, 0.0853], ["C", "4a", 0.017, 0.2722, 0.3921], ["C", "4a", 0.0428, 0.1832, 0.7628], ["C", "4a", 0.2137, 0.559, 0.8194], ["C", "4a", 0.2228, 0.2991, 0.3342], ["H", "4a", 0.0895, 0.886, 0.7734], ["H", "4a", 0.1932, 0.2176, 0.81], ["N", "4a", 0.0127, 0.551, 0.758], ["N", "4a", 0.1072, 0.8767, 0.0667], ["N", "4a", 0.109, 0.7769, 0.7809], ["N", "4a", 0.1607, 0.5477, 0.3596], ["Cl", "4a", 0.0872, 0.6041, 0.0911], ["Cl", "4a", 0.2002, 0.1398, 0.0311]], "relaxed_in": "r²SCAN+rVV10", "starting_structure": "a measured one from the Crystallography Open Database"}, "values": {"band_gap_eV": 4.29, "gap_type": "indirect", "valence_top_at": "Γ", "conduction_bottom_at": "zone-boundary point k = (0.5, 0, 0)", "least_direct_gap_eV": 4.33, "least_direct_gap_at": "zone-boundary point k = (0.5, 0, 0)", "band_gap_with_spin_orbit_eV": 4.29}, "ground_state": {"method": "r²SCAN+rVV10", "program": "dft", "energy_above_hull_meV_per_atom": 179, "band_gap_eV": 3.51, "magnetic_order": "none"}, "notes_on_the_results": {"notes": ["Spin–orbit coupling doesn't change the gap in r²SCAN on this structure, and so is taken not to change HSE06's."]}, "run_times": {"this_property": ["HSE06 single point with band energies (52 atoms, 8 k-points, bands at 5 k-points): 75 s on 32 vCPUs (Intel Xeon).", "r²SCAN single point (52 atoms, 16 k-points): 54 s on 4 vCPUs (Intel Xeon).", "r²SCAN single point (52 atoms, 60 k-points): 16 s on 16 vCPUs (AMD EPYC).", "r²SCAN single point with band energies, 2 runs (52 atoms, 16 k-points): 11 s (bands at 15 k-points) and 59 s (bands at 43 k-points) on 16 vCPUs.", "r²SCAN+SOC single point with band energies (52 atoms, 16 k-points, with a search for the band edges over many further k-points): 3.5 min on 16 vCPUs (Intel Xeon).", "Together these used 2.1 vCPU-hours.", "Of these, the runs added for a study of the band edges with spin–orbit coupling (methods run: r²SCAN, r²SCAN+SOC) used 83 vCPU-minutes.", "A calculation may also rest on runs that weren't added for it."]}}